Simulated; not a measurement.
{"formula": "FeSbSe", "space_group": "P2_1/c", "property": "point defect", "of": {"defect": "interstitial H"}, "method": {"name": "r²SCAN supercell at one k-point, searched from several starting structures in PBEsol, corrected for its size, and set against HSE06's band edges", "program": "VASP 6.6.1, with our DFT code for the band edges and the permittivity, and pydefect 0.10.1 for the correction", "known_error": "This sort of defect wasn't checked systematically, but donors' levels deeper than 0.1 eV were 0.4 eV from measured ones on average, and anion vacancies' 0.6 eV; formation energies were 0.5 eV off for Schottky and Frenkel pairs, nearly all in halides, and a like calculation of neutral oxygen vacancies was 0.8 eV off."}, "notes": ["Charges from +1 to −1 were calculated, in a supercell of 72 atoms whose images lie 11.5 Å apart. There, at one mean-value k-point, away from Γ, VASP relaxed 13 defect structures with PBEsol, and then, with r²SCAN, the best at each charge that the defect held. A relaxation stops, often at its first step in the second functional, once it is predicted to gain under 4 meV more in the first or 8 meV in the second, and that gain is counted. One that runs out of steps may have up to 50 meV left. The size correction (after Kumagai and Oba) uses a static permittivity of 34 to 36 by axis.", "This method has missed carriers that trap themselves on low-spin Co in its oxides, so it may miss one on Fe here, and a level near a band edge may in truth be deeper.", "H₂ is taken as no richer than at 1000 K and 1 bar, and all else is at 0 K.", "Only its likeliest places were calculated, so a lower one may have been missed. Only the nearest neighbours are listed, so longer bonds may be left out. HSE06 may make the gap of a non-magnetic compound of Fe far too wide, as it does pyrite's by over 1 eV, so levels may lie nearer one edge or both than is given. The edges' error also passes into the formation energies of charged states, and of those with a shallow or localised carrier."], "caution": "Some of these results are doubtful; see the notes after them.", "structure": {"cell": {"a": 6.205, "b": 6.099, "c": 6.211, "beta": 113.35}, "sites": [["Fe", "4e", 0.2096, 0.0089, 0.202], ["Sb", "4e", 0.3569, 0.638, 0.1248], ["Se", "4e", 0.1461, 0.1376, 0.8278]], "relaxed_in": "r²SCAN", "starting_structure": "a calculated one from the Materials Project"}, "values": {"host_band_gap_eV": 1.17, "stable_charges": [1, 0], "transition_levels": [{"charges": "+1/0", "above_valence_band_eV": 0.9, "below_conduction_band_eV": 0.27}], "formation_energy_with_fermi_level_at_valence_band_top_eV": {"+1": 0.63, "0": 1.53}, "formation_energy_with_fermi_level_in_mid_gap_eV": 1.21, "growth_for_these_energies": {"favours_the_defect": "most", "chemical_potentials_from_elements_at_0_K_eV": {"H": -0.71}, "in_equilibrium_with": ["H₂ gas at 1000 K and 1 bar"]}, "unpaired_electrons": {"+1": 0, "0": 1}}, "ground_state": {"method": "r²SCAN", "program": "our DFT code", "energy_above_hull_meV_per_atom": 137, "magnetic_order": "none"}, "notes_on_the_results": {"notes": ["Aligned by the mean electrostatic potential, HSE06's valence-band top lies 0.43 eV below r²SCAN's, and its conduction-band bottom 0.04 eV above r²SCAN's, whose gap is 0.70 eV with the supercell's settings. These values leave out spin–orbit coupling, which hardly changes the ground state's gap. Unless it is said below, a deep level stays put while those edges move, so its depth changes by that edge's shift.", "At a charge of 0 the electron has a wide orbital made of the band's own states, so that electron's energy is counted from the conduction-band bottom, and moves with it from r²SCAN to HSE06.", "At a charge of +1, it has 1 Fe at 1.50 Å. At a charge of 0, with one unpaired electron and 37% of the atoms' spin on one Fe, it has 1 Fe at 1.49 Å.", "The following capture's numbers are only for information, and aren't settled, since a carrier has a wide orbital, which so small a cell confines. At a charge of 0 the defect can capture a hole from the valence-band top, which frees 0.90 eV. The atoms then move, by 1.5 amu^½ Å in mass-weighted distance, and give 0.17 eV to phonons, so the emission peaks at 0.74 eV. By the forces that set off that motion, the phonons' mean energy is 49 meV, and so the Huang–Rhys factor is 3.4. That makes the band 0.21 eV wide at half its height in the cold, and 0.25 eV at 300 K. The two states' parabolas cross 0.81 eV up, which is the classical barrier to capture without light. Any error in HSE06's gap passes into these energies.", "The remaining notes are on the crystal's structure and ground state.", "Without spin–orbit coupling, a narrow gap in r²SCAN of a compound of Sb, Te, Hg or Tl can be too wide as well as too narrow."]}, "run_times": {"this_property": ["Our DFT code, r²SCAN single point (12 atoms, 48 k-points): 12 s on 4 vCPUs (AMD EPYC).", "Our DFT code, HSE06 single point with band energies (12 atoms, 72 k-points, bands at 8 k-points): 4.6 min on 16 vCPUs (AMD EPYC).", "Our DFT code, HSE06 single point (12 atoms, 72 k-points): 1.9 min on 16 vCPUs (AMD EPYC).", "Our DFT code, r²SCAN single point with band energies (12 atoms, 96 k-points, bands at 4 k-points): 15 s on 4 vCPUs (AMD EPYC).", "Our DFT code, r²SCAN DFPT Γ-point phonons, permittivity and Born charges with their ground state (12 atoms, 180 k-points, further k-points of its own for the field's response): 4.6 min on 16 vCPUs (Intel Xeon).", "pydefect, finite-size charge corrections, 15 runs: 2 to 3 s each on 4 vCPUs, summing to 39 s.", "Its runs, timed or not, include those on the perfect crystal, and any on an element, but not those behind its hull of competing phases."]}}